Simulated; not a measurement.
{"formula": "Mg4W2O9", "space_group": "C2/c", "property": "effective masses", "method": {"name": "r²SCAN+U without spin–orbit coupling or phonons, as the bare bands' conductivity masses, averaged over each edge's carriers at 300 K", "program": "The DFT code and BoltzTraP2 26.3.1"}, "notes": ["A carrier's mass is the harmonic mean over directions.", "The distance to the next band is the least at one k-point, among the states within 0.1 eV of the edge.", "A density-of-states mass is that of one band with both spins which would hold as many carriers.", "Spin–orbit coupling on its heavy atoms can change the masses markedly.", "The moments are held in their order, which a real crystal may have lost at 300 K. Another order, even of nearly the same energy, can halve or double a heavy mass.", "These masses can depend strongly on the U, and with the same U two codes differed by a quarter in one of our tests. Real carriers in such a crystal may hop as small polarons, which are left out.", "Coordinates of k are in the reciprocal axes of the conventional cell.", "The remaining notes are on the crystal's structure and ground state.", "The gap in r²SCAN+U may be too narrow, but a U on Mo or W can also open a gap in a crystal that is really a metal.", "The magnetic orders were compared without spin–orbit coupling, which is strong on W, and can change which is lowest.", "r²SCAN+U can choose the wrong magnetic order, or give one to a crystal that really has none.", "A U can give moments to a compound with one d electron that really has none, as it does the metal SrVO₃, and VO₂, whose ions really pair."], "caution": "Some of these results are doubtful; see the notes after them.", "values": {"electron_mass_mₑ": 5.4, "electron_masses_by_direction_mₑ": {"at 4° from the normal to the ab plane": 4.7, "along b": 4.9, "at 4° from a": 7.2}, "electron_density_of_states_mass_mₑ": 4.5, "effective_density_of_conduction_states_at_300_K_per_cm3": 2.4e+20, "conduction_bottom_at": "near k = (1, 0.31, 0)", "distance_to_the_next_conduction_band_of_its_spin_eV": 0.0, "distance_to_the_conduction_bottom_of_the_other_spin_eV": 0.4, "hole_mass_mₑ": 5.2, "hole_masses_by_direction_mₑ": {"at 15° from c": 2.7, "at 15° from the normal to the bc plane": 5.8, "along b": 24}, "hole_density_of_states_mass_mₑ": 5.0, "effective_density_of_valence_states_at_300_K_per_cm3": 2.8e+20, "valence_top_at": "near k = (0.44, 0, 0.04)", "distance_to_the_next_valence_band_of_its_spin_eV": 0.0, "distance_to_the_valence_top_of_the_other_spin_eV": 2.67}, "structure": {"cell": {"a": 8.996, "b": 5.123, "c": 13.932, "beta": 90.87}, "sites": [["Mg", "8f", 0.1694, 0.0043, 0.3109], ["Mg", "8f", 0.1724, 0.0027, 0.5177], ["W", "8f", 0.0031, 0.493, 0.6444], ["O", "4e", 0, 0.2174, 0.25], ["O", "8f", 0.0119, 0.1749, 0.9137], ["O", "8f", 0.1481, 0.3564, 0.751], ["O", "8f", 0.1549, 0.301, 0.4165], ["O", "8f", 0.1741, 0.3466, 0.0857]], "relaxed_in": "r²SCAN+U (U = 3 eV on W)", "starting_structure": "a calculated one from the Alexandria database"}, "ground_state": {"method": "r²SCAN+U", "program": "dft", "energy_above_hull_meV_per_atom": 64, "magnetic_order": "ferromagnetic", "kind_of_order_is_decided_in_this_method": false}, "notes_on_the_results": {"notes": ["The interpolation failed our checks on a uniform k-mesh of 192 points, so these masses are from one of 576, with any finer points near the band edges.", "The remaining notes are on the crystal's structure and ground state.", "The lowest calculated mixture of competing phases rests on the fitted energy of W, with which that metal's compounds are usually off by 0.1 eV for each of its atoms, and seldom by over 0.3. Alloys and other metal-rich compounds of W are left out in r²SCAN+U, and one of them might lower the mixture.", "The magnetic order is undecided, since the lowest states are too close to rank with confidence.", "The gap depends on the order: in r²SCAN+U and on the same k-points, another state, with opposed spins and no net moment, has a gap that is 0.08 eV wider.", "A U works against bonds between atoms of Mo or W, and favours moments in their place: in our tests with r²SCAN, it removed the pairs of MoO₂'s measured structure, and took the real La₂Mo₂O₇ from 9 to 67 meV per atom above the hull. Here such atoms have moments and lie near enough to bond, so those moments, the structure and any gap may be false, and the crystal may seem more stable than it is."], "on_the_method": {"known_error": "We have no test on magnets or on bands as narrow as its electrons' and holes', whose masses depend strongly on the functional and the U, and whose real carriers often hop as small polarons."}}, "run_times": {"this_property": ["r²SCAN+U single point with band energies, 15 runs (30 atoms, 144 k-points, spin-polarised): from 20 s (bands at 2 k-points) to 95 s (bands at 320 k-points) on 16 vCPUs (AMD EPYC), summing to 16 min.", "BoltzTraP2, band interpolation and Boltzmann transport (30 atoms, 11 bands, 360 irreducible k-points): 11 s on 4 vCPUs (AMD EPYC).", "BoltzTraP2, band interpolation and Boltzmann transport (30 atoms, 11 bands, 1,745 irreducible k-points): 3.8 min on 32 vCPUs (AMD EPYC).", "Together these used 6.4 vCPU-hours."]}}